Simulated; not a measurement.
{"formula": "Ga3AlBr6", "space_group": "Cmc2_1", "property": "Bader charges", "method": {"name": "r²SCAN+rVV10, with Bader's analysis of the density", "program": "our DFT code", "known_error": "In our tests on over 100 crystals, our DFT code's and VASP's mean charges of an element differed by 0.01 e in the median, and by about 0.3 e at most, in perchlorates, where our DFT code's match a calculation with all the electrons."}, "notes": ["Sites are numbered by element in the order of the structure's list, and are given only where an element's atoms differ by 0.05 e or more.", "A Bader charge is not an oxidation state: in a salt it's usually smaller, and in an alloy it also counts how the atoms share the space.", "Our own script averages the atoms' charges, and gives any maximum of the density on a bond between two like atoms of a non-metal or metalloid to those atoms.", "The remaining notes are on the crystal's structure and ground state.", "The gap of a halide in r²SCAN+rVV10 is typically 25 to 35% too narrow, by our tests."], "caution": "The crystal's structure or ground state is in some doubt; see the notes after the results.", "structure": {"cell": {"a": 11.437, "b": 15.87, "c": 7.035}, "sites": [["Ga", "4a", 0, 0.0853, 0], ["Ga", "8b", 0.18, 0.4162, 0.0773], ["Al", "4a", 0, 0.279, 0.5994], ["Br", "4a", 0, 0.2437, 0.2839], ["Br", "4a", 0, 0.4256, 0.6166], ["Br", "8b", 0.1644, 0.2308, 0.7576], ["Br", "8b", 0.1773, 0.031, 0.2877]], "relaxed_in": "r²SCAN+rVV10", "starting_structure": "a calculated one from the Alexandria database"}, "values": {"mean_charges_e": {"Ga": 0.68, "Al": 2.36, "Br": -0.73}, "charges_of_unlike_sites_e": {"Br1": -0.79, "Br2": -0.79, "Br3": -0.77, "Br4": -0.63}, "mean_basin_volumes_Å3": {"Ga": 25.9, "Al": 5.4, "Br": 38.9}}, "ground_state": {"method": "r²SCAN+rVV10", "program": "our DFT code", "energy_above_hull_meV_per_atom": 90, "magnetic_order": "none"}, "notes_on_the_results": {"notes": ["The remaining notes are on the crystal's structure and ground state.", "The crystal's relaxation moved far from the starting structure."]}, "run_times": {"this_property": ["Our DFT code, r²SCAN+rVV10 single point with Bader charges (20 atoms, 72 k-points): 12 s on 16 vCPUs (AMD EPYC)."]}}